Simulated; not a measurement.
{"formula": "AlSCl7", "space_group": "Pc", "property": "spin–orbit splittings at the band edges", "method": {"name": "r²SCAN with spin–orbit coupling", "program": "dft", "known_error": "In our tests on 11 semiconductors with no atom heavier than tellurium, r²SCAN's split-off energies were typically 5% under the measured ones (in Carrier and Wei, arXiv:cond-mat/0403409), while its gaps are usually too narrow, and its spin splittings have had only one test against measurement (Sakano et al., arXiv:1205.3005)."}, "notes": ["The bands, and so the gap, were made self-consistent with spin–orbit coupling, with no atom moved.", "Coordinates of k are in the reciprocal axes of the conventional cell.", "The remaining notes are on the crystal's structure and ground state.", "In a crystal of molecules, the gap in r²SCAN+rVV10 was typically 35 to 45% narrower than by G₀W₀ in our tests."], "values": {"r²SCAN_gap_without_the_coupling_eV": 3.12, "r²SCAN_gap_with_the_coupling_eV": 3.11, "valence_top_at": "near k = (0, 0.33, 0)", "conduction_bottom_at": "near k = (0.5, 0.25, 0)", "valence_spin_splitting_meV": 6, "conduction_spin_splitting_meV": 2}, "structure": {"cell": {"a": 6.55, "b": 6.236, "c": 12.292, "beta": 102.38}, "sites": [["Al", "2a", 0, 0.0054, 0], ["S", "2a", 0.3429, 0.4179, 0.1602], ["Cl", "2a", 0.2744, 0.3763, 0.7729], ["Cl", "2a", 0.3106, 0.0788, 0.9778], ["Cl", "2a", 0.5152, 0.1991, 0.2594], ["Cl", "2a", 0.565, 0.426, 0.6005], ["Cl", "2a", 0.7739, 0.1606, 0.8736], ["Cl", "2a", 0.9739, 0.1225, 0.1609], ["Cl", "2a", 0.9635, 0.3364, 0.4913]], "relaxed_in": "r²SCAN+rVV10", "starting_structure": "a calculated one from the Materials Project"}, "ground_state": {"method": "r²SCAN+rVV10", "program": "dft", "energy_above_hull_meV_per_atom": 0, "magnetic_order": "none"}, "notes_on_the_results": {"notes": ["Without the coupling, neither edge is a threefold level that lies clear of the other bands, so no split-off energy is given.", "Spins at the valence edge: the band's two branches lie 6.5 meV apart. The edge lies 0.168 Å⁻¹ from the zone-boundary point k = (0, 0.5, 0), where time reversal makes them meet, and 8.2 meV higher than the band there. That is more than the splitting, so the edge has been moved by something else, and no linear coefficient describes it.", "Spins at the conduction edge: the band's two branches lie 1.8 meV apart. The edge is a valley away from the k-points at which time reversal makes them meet, so it has no linear coefficient."]}, "run_times": {"this_property": ["r²SCAN single point (18 atoms, 24 k-points): 16 s on 4 vCPUs (AMD EPYC).", "r²SCAN single point (18 atoms, 90 k-points): 15 s on 16 vCPUs (AMD EPYC).", "r²SCAN single point with band energies, 2 runs (18 atoms, 24 k-points): 12 s (bands at 33 k-points) and 15 s (bands at 72 k-points) on 16 vCPUs (AMD EPYC).", "r²SCAN+SOC single point with band energies (18 atoms, 24 k-points, with a search for the band edges over many further k-points): 85 s on 16 vCPUs (AMD EPYC).", "Together these used 35 vCPU-minutes."]}}